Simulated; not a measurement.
{"formula": "K2AgSbS4", "space_group": "Pnn2", "property": "point defect", "of": {"defect": "Co on Sb's site"}, "method": {"name": "r²SCAN+rVV10 supercell at one k-point, searched from several starting structures in PBEsol, corrected for its size, and set against HSE06's band edges", "program": "VASP 6.6.1, with our DFT code for the band edges and the permittivity, and pydefect 0.10.1 for the correction", "known_error": "Twenty-nine levels of Ti to Cu, nearly all in tetrahedral semiconductors, were 0.2 eV from measured ones on average, but both in gaps of over 3.5 eV were 0.8 too high; formation energies were 0.5 eV off for Schottky and Frenkel pairs, nearly all in halides, and a like calculation of neutral oxygen vacancies was 0.8 eV off."}, "notes": ["Charges from +2 to −4 were calculated, in a supercell of 64 atoms whose images lie 12.9 Å apart. There, at one mean-value k-point, away from Γ, VASP relaxed 41 defect structures with PBEsol, and then, with r²SCAN+rVV10, the best at each charge that the defect held. A relaxation stops, often at its first step in the second functional, once it is predicted to gain under 4 meV more in the first or 8 meV in the second, and that gain is counted. One that runs out of steps may have up to 50 meV left. The size correction (after Kumagai and Oba) uses a static permittivity of 8.4 to 8.9 by axis.", "Only the nearest neighbours are listed, so longer bonds may be left out.", "The remaining notes are on the crystal's structure and ground state.", "r²SCAN+rVV10 puts Cu's and Ag's filled d levels too high, so such a compound's gap is typically 0.6 to 1.1 eV too narrow, and can close."], "caution": "Some of these results are doubtful; see the notes after them.", "structure": {"cell": {"a": 10.212, "b": 10.494, "c": 7.852}, "sites": [["K", "2a", 0, 0, 0], ["K", "2b", 0, 0.5, 0.3376], ["K", "4c", 0.2548, 0.2291, 0.4994], ["Ag", "2a", 0, 0, 0.5125], ["Ag", "2b", 0, 0.5, 0.7968], ["Sb", "4c", 0.2281, 0.7742, 0.5001], ["S", "4c", 0.0449, 0.7974, 0.3196], ["S", "4c", 0.075, 0.2783, 0.8438], ["S", "4c", 0.2145, 0.9486, 0.6881], ["S", "4c", 0.2182, 0.577, 0.64]], "relaxed_in": "r²SCAN+rVV10", "starting_structure": "a measured one from the Crystallography Open Database"}, "values": {"stable_charges": null, "transition_levels": null, "formation_energy_with_fermi_level_at_valence_band_top_eV": null, "formation_energy_with_fermi_level_in_mid_gap_eV": null}, "ground_state": {"method": "r²SCAN+rVV10", "program": "our DFT code", "energy_above_hull_meV_per_atom": 2, "magnetic_order": "none"}, "notes_on_the_results": {"notes": ["The band edges are HSE06's, by our DFT code, 2.2 eV apart. Aligned by the mean electrostatic potential, HSE06's valence-band top lies 0.42 eV below r²SCAN+rVV10's, and its conduction-band bottom 0.27 eV above r²SCAN+rVV10's, whose gap is 1.51 eV with the supercell's settings. These values leave out spin–orbit coupling, which hardly changes the ground state's gap. Unless it is said below, a deep level stays put while those edges move, so its depth changes by that edge's shift.", "The defect's levels aren't settled, since at a charge of −4 the whole cell rearranged. Started from the same rearrangement, the perfect supercell gains nothing that matters in PBEsol, so the rearrangement is the defect's own, and reaches too far for this cell.", "The study goes on without counting those runs of the defect, so none of the numbers below is settled. As the Fermi level rises through the gap, the defect's charge goes from +1 to 0, then −1, then −2. (+1/0) lies 0.12 eV above the valence-band top and 2.08 eV below the conduction-band bottom. (0/−1) lies 0.97 eV above the valence-band top and 1.23 eV below the conduction-band bottom. (−1/−2) lies 1.64 eV above the valence-band top and 0.56 eV below the conduction-band bottom.", "At a charge of −2, with four unpaired electrons and 75% of the atoms' spin on one Co, it has 4 S at 2.25 Å, where Sb had 4 S at 2.35 Å. At a charge of −1, with five unpaired electrons and 65% of the atoms' spin on one Co, it has 4 S at 2.20 to 2.24 Å, where Sb had 4 S at 2.35 Å. At a charge of 0, it has 4 S at 2.09 Å, where Sb had 4 S at 2.35 Å. At a charge of +1, with one unpaired electron, it has 4 S at 2.09 Å, where Sb had 4 S at 2.35 Å, and lies 0.3 Å off the site.", "Formation energy, not settled: 1.85 eV with the Fermi level in mid-gap (1.86 eV at the valence-band top and 0.20 eV at the conduction-band bottom), under the conditions of growth that favour the defect most, with chemical potentials, counted from the elements at 0 K, of −1.38 eV for Co and −0.84 eV for Sb, in equilibrium with solid AgS₂ (structure by analogy), solid KAg₅S₃ from the Materials Project, solid KSbS₂ from the Materials Project, solid K₃SbS₄ from the Materials Project and solid CoS₂ from the Materials Project. These energies put the crystal 2 meV per atom above its competing phases of other formulas, which is within the functional's error, so it is taken as level with them, which narrows the chemical potentials' range or fixes them.", "At a charge of −2 the defect can capture a hole from the valence-band top, which frees 1.64 eV. Its luminescence isn't settled, since its levels aren't, so these numbers are only for information. The atoms then move, by 2.7 amu^½ Å in mass-weighted distance, and give 0.29 eV to phonons, so the emission peaks at 1.35 eV. Of that relaxation, 0.17 eV is the correction for the cell's size, mostly for the ions' polarisation beyond it. The motion and its forces are only those within the cell. By the forces that set off that motion, the phonons' mean energy is 24 meV, and so the Huang–Rhys factor is 12. That makes the band 0.20 eV wide at half its height in the cold, and 0.30 eV at 300 K. The two states' parabolas cross 1.6 eV up, which is the classical barrier to capture without light. Any error in HSE06's gap passes into these energies.", "At a charge of −4 at least one starting structure didn't settle, or rearranged the whole cell, and is left out. Where Co has a partly filled d or f shell, its levels are less sure, since r²SCAN misplaces such a shell. The spin isn't settled, since with three unpaired electrons the charge of −1 lies only about 0.10 eV higher than with five. At a charge of +2 a state with two unpaired electrons lay lowest in PBEsol, but had some of its charge in a band. So the one that was kept, with no unpaired electrons, may be an excited state, and that charge more stable than it seems. (+1/0) lies inside r²SCAN+rVV10's own valence band, and is in the gap only if it really stays put while that edge moves to HSE06's.", "These further numbers aren't settled. Another state at a charge of −4 isn't counted, since the whole cell rearranged. If it is counted, then by r²SCAN+rVV10's own states, at +2, +1, 0, −1, −2, −3 and −4, the uncounted state at a charge of −4 misses being stable by 0.92 eV."]}, "run_times": {"this_property": ["Our DFT code, r²SCAN single point (32 atoms, 3×3×3 k-mesh): 34 s on 4 vCPUs (AMD EPYC).", "Our DFT code, r²SCAN single point (32 atoms, 54 k-points): 22 s on 16 vCPUs (AMD EPYC).", "Our DFT code, r²SCAN single point with band energies, 3 runs (32 atoms): from 17 s (36 k-points, bands at 4 k-points) to 43 s (3×3×3 k-mesh, bands at 47 k-points) on 16 vCPUs, summing to 85 s.", "Our DFT code, HSE06 single point with band energies (32 atoms, 12 k-points, bands at 2 k-points): 3.9 min on 32 vCPUs (Intel Xeon).", "Our DFT code, r²SCAN DFPT Γ-point phonons, permittivity and Born charges with their ground state (32 atoms, 24 k-points, further k-points of its own for the field's response): 3.7 min on 16 vCPUs (AMD EPYC).", "pydefect, finite-size charge corrections, 53 runs: 2 to 3 s each on 4 vCPUs, summing to 1.8 min.", "Its runs, timed or not, include those on the perfect crystal, and any on an element, but not those behind its hull of competing phases."]}}